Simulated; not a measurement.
{"formula": "Sr4Ca2Bi5", "space_group": "Ibam", "property": "orbital make-up of the electronic states", "method": {"name": "r²SCAN+rVV10, with Löwdin's projections of the states", "program": "our DFT code", "known_error": "In our tests on 61 crystals, our DFT code and VASP agreed within 0.05 eV on a centre and 1 point on a share nine times in ten, but another choice of orbitals often changes a share by 10 to 60% of itself, and typically moves a centre by 0.1 eV, or by 0.3 for an early metal's d and 0.7 for a metal's p."}, "notes": ["Our DFT code projects the states on free atoms' orbitals, made orthogonal by Löwdin's method, and our own script averages over energy, so counts and shares are approximate.", "A shell's centre is the mean energy of the middle 80% of its filled states, over all its element's atoms, and its marks are the means around their 10% and 90% points. Its count includes its share of the bonds, so a formally empty shell has one too.", "Energies are from the Fermi level, and states are counted down to −17 eV. A shell may have gaps between its marks, so its centre is a mean and needn't be a level. Weight in a distant band can pull a mark far out, and the centre too.", "Densities of states are of both spins, and are converged to about 5%, except beside narrow peaks and in dips. Those at the Fermi level are averaged over about 0.1 eV, so beside a steep edge they take in its tail.", "The rest of the states lies in shells that aren't named, such as most elements' outer s, or in no orbital, as between the atoms. Most metals' empty p shells aren't projected on, so their neighbours' counts and shares take in part of that weight.", "The empty d shells of Sr and Ca are projected on for the shares, and not for the counts.", "The d shells of Sr and Ca are wide enough to take in part of the neighbours' states, so their weight at the Fermi level can be too high.", "These states are calculated without spin–orbit coupling, which would split Bi 6p."], "values": {"filled_shells": {"Bi 6s": {"electrons_per_atom": 1.8, "centre_eV": -10.02, "lower_mark_eV": -10.6, "upper_mark_eV": -9.0}, "Bi 6p": {"electrons_per_atom": 4.5, "centre_eV": -1.41, "lower_mark_eV": -2.7, "upper_mark_eV": -0.3}}, "states_at_the_fermi_level_per_eV_per_atom": 0.34, "mean_states_per_eV_per_atom_in_ranges_from_the_fermi_level": {"−1.5 to 0 eV": 0.92, "−0.3 to 0 eV": 0.76, "0 to 0.3 eV": 0.24, "0 to 1.5 eV": 0.16}, "shares_at_the_fermi_level_percent": {"Bi 6p": 68, "Sr 4d": 20, "Ca 3d": 8, "Bi 6s": 1, "the rest": 3}, "states_at_the_fermi_level_per_eV_per_atom_of_its_element": {"Sr 4d": 0.19, "Ca 3d": 0.14, "Bi 6s": 0.009, "Bi 6p": 0.51}}, "structure": {"cell": {"a": 9.972, "b": 22.169, "c": 6.893}, "sites": [["Sr", "8j", 0.119, 0.1446, 0], ["Sr", "8j", 0.2338, 0.4462, 0], ["Ca", "8g", 0, 0.2979, 0.25], ["Bi", "4a", 0, 0, 0.25], ["Bi", "8j", 0.0804, 0.5844, 0], ["Bi", "8j", 0.1947, 0.7969, 0]], "relaxed_in": "r²SCAN+rVV10", "starting_structure": "a calculated one from the Alexandria database"}, "ground_state": {"method": "r²SCAN+rVV10", "program": "our DFT code", "energy_above_hull_meV_per_atom": 62, "magnetic_order": "none"}, "notes_on_the_results": {"notes": ["Within 1.5 eV of the Fermi level the density of states, per eV and atom and averaged over about 0.1 eV, is highest (1.09) at −1.40 eV. It stays above half of that from −2.03 to −0.03 eV, which reaches beyond those 1.5 eV. Within 1.5 eV of the Fermi level it is lowest (0.026) at +1.20 eV."]}, "run_times": {"this_property": ["Our DFT code, r²SCAN+rVV10 single point with density of states, 2 runs (22 atoms, 6×6×6 k-mesh, 10×10×10 k-mesh for the density of states): 5.5 to 6.4 min each on 16 vCPUs (Intel Xeon).", "Of these, the runs added for the analysis of the shells (methods run: r²SCAN+rVV10) used 88 vCPU-minutes.", "Of these, the runs added for the analysis of the Fermi level (methods run: r²SCAN+rVV10) used 1.7 vCPU-hours.", "A calculation may also rest on runs that weren't added for it."]}}